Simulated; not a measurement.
{"formula": "Cr2O3", "space_group": "R-3c", "property": "surface energy and band edges", "of": {"face": "(0 1 -1 2)", "termination": "O, with Cr at 0.40 Å beneath it as cut"}, "method": {"name": "r²SCAN+U (U = 1 eV on Cr) on a slab, with HSE06 for the band edges that are marked so", "program": "dft", "known_error": "Magnets with a gap are untested, and on ten faces of other crystals ionisation energies were on average 0.8 eV too low in r²SCAN and 0.4 eV off in HSE06, and up to 1.7 and 1.1 too low. No slab in those tests had a U."}, "notes": ["The slab was started in the crystal's magnetic order, and no other was tried at the face.", "The band edges are the crystal's own, and leave out the face's states in the gap.", "The moments are sizes, for each element's outermost atoms, however deep those lie. Each is within a sphere whose radius is about 0.4 of its atom's shortest bond, so a change in that bond at the face changes the value by that alone.", "The cut breaks 15.0 Cr–O (1.97 Å) bonds per nm², for the two new faces together.", "With a U, the d or f electrons at a face may have several states, and no other was sought.", "The slab is bare and stoichiometric. A learned potential (PET-OMat) chose its cut and starting positions, from which r²SCAN+U relaxed it, with its middle held. A reconstruction may have been missed.", "The remaining notes are on the crystal's structure and ground state.", "In our tests on oxides, the gap in r²SCAN with a U missed measured ones by 0.5 eV on average, and was about as often too wide as too narrow.", "r²SCAN+U can choose the wrong magnetic order, or give one to a crystal that really has none."], "values": {"surface_energy_J_per_m2": 1.65, "ionisation_energy_eV": 5.82, "electron_affinity_eV": 2.79, "ionisation_energy_hse06_eV": 6.73, "electron_affinity_hse06_eV": 2.21, "gap_at_face_eV": 2.02, "filled_surface_states_above_valence_top_eV": 0.4, "empty_surface_states_below_conduction_bottom_eV": 0.61, "tensile_surface_stress_averaged_over_directions_N_per_m": 0.3, "outer_atoms_move_out_from_slab_middle_A": {"O": -0.05}, "moment_within_spheres_of_topmost_atoms_μB": {"Cr": 2.35}, "their_moment_within_spheres_in_the_crystal_μB": {"Cr": 2.4}}, "measured": ["Measured on Cr2O3 (R-3c): electron affinity 3.93 eV."], "structure": {"cell": {"a": 4.967, "c": 13.635}, "sites": [["Cr", "12c", 0, 0, 0.1525], ["O", "18e", 0.3057, 0, 0.25]], "relaxed_in": "r²SCAN+U (U = 1 eV on Cr)", "starting_structure": "a measured one from the Crystallography Open Database", "slab": {"atoms": 50, "thickness_A": 18.2, "surface_cell": {"a": 4.97, "b": 5.37, "gamma": 90.0}}}, "ground_state": {"method": "r²SCAN+U", "program": "dft", "energy_above_hull_meV_per_atom": 0, "magnetic_order": "antiferromagnetic"}, "run_times": {"this_property": ["The learned potential PET-OMat, first guess at the structure, which DFT may not use (10 atoms): 9 s on 4 vCPUs (Intel Xeon).", "The learned potential PET-OMat, screening and relaxations of candidate slabs, 3 runs (at most 96 atoms): from 40 s (1 face) to 4.1 min (13 faces) on 16 vCPUs (AMD EPYC), summing to 5.6 min.", "r²SCAN+U relaxation in a fixed cell (30 atoms, 12 k-points, spin-polarised, cell with vacuum, 4 steps): 28 s on 16 vCPUs (Intel Xeon).", "r²SCAN+U single point, 3 runs (spin-polarised): from 8 s (10 atoms, 150 k-points) to 88 s (30 atoms, 20 k-points, cell with vacuum) on 4 vCPUs, summing to 2.0 min.", "r²SCAN+U relaxation in a fixed cell, 8 runs (spin-polarised, cell with vacuum): from 15 s (50 atoms, 16 k-points, 3 steps) to 6.0 min (100 atoms, 32 k-points, 5 steps) on 16 vCPUs, summing to 16 min.", "r²SCAN+U single point, 10 runs (spin-polarised): from 7 s (30 atoms, 25 k-points, cell with vacuum) to 22 min (100 atoms, 66 k-points, cell with vacuum) on 16 vCPUs, summing to 41 min.", "r²SCAN+U single point, 3 runs (spin-polarised): from 31 s (10 atoms, 120 k-points) to 50 s (30 atoms, 9 k-points, cell with vacuum) on 4 vCPUs (Intel Xeon), summing to 2.0 min.", "r²SCAN+U single point with band energies, 3 runs (50 atoms, spin-polarised, cell with vacuum): from 43 s (25 k-points, bands at 14 k-points) to 3.4 min (20 k-points, bands at 38 k-points) on 16 vCPUs, summing to 6.1 min.", "r²SCAN+U single point with band energies, 2 runs (10 atoms, bands at 1 k-point, spin-polarised): 10 s (4×4×4 k-mesh) and 11 s (108 k-points) on 4 vCPUs (Intel Xeon).", "HSE06 single point with band energies (10 atoms, 4×4×4 k-mesh, bands at 3 k-points, spin-polarised): 18 s on 16 vCPUs (AMD EPYC).", "HSE06 single point, 4 runs (spin-polarised, cell with vacuum): from 55 s (30 atoms, 9 k-points) to 19 min (60 atoms, 15 k-points) on 16 vCPUs, summing to 24 min.", "Together these used 25 vCPU-hours.", "These runs were for 4 cuts of its faces together."]}}